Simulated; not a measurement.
{"formula": "Sr3Cr2O8", "space_group": "C2", "property": "the electronic and static permittivities, Born charges and optical vibrations at Γ", "method": {"name": "the dielectric response, starting from the crystal as relaxed in HSEsol", "program": "our DFT code", "as_run": ["Our DFT code calculated the response to a field and the vibrations at Γ by perturbation theory in HSEsol, for the relaxed crystal, in its magnetic order. The force constants come from a coarser k-mesh than usual, on which soft polar vibrations come out too soft."], "in_general": "Perturbation theory gives the electronic permittivity and, except in most magnets, the Born charges. Where it can't take the ground state's functional, another stands in. Harmonic vibrations give the ions' part. Against measurements, r²SCAN's electronic permittivity was typically 5% off (HSE06's 2%), at worst 31% high or 66% low, and the top frequency 3%. Across 120 crystals, r²SCAN's static permittivity was typically 4% off below 20, and 21% above. Our DFT code gives the electrons' response and force constants. A repeat uses VASP. Our own scripts take slopes where runs give only forces or Berry phases, impose symmetry and sum rules, find the modes, and apply Gonze and Lee's formulas."}, "caution": "Some of these results are doubtful; see the notes after them.", "values": {"electronic_permittivity": null, "static_permittivity": null, "refractive_index": null, "birefringence": null, "lowest_optical_vibration_at_Γ_in_cm⁻¹": null, "highest_vibration_at_Γ_without_the_longitudinal_shift_in_cm⁻¹": null, "highest_vibration_at_Γ_with_the_longitudinal_shift_in_cm⁻¹": null}, "structure": {"cell": {"a": 9.544, "b": 5.498, "c": 7.355, "beta": 115.47}, "sites": [["Sr", "2a", 0, 0, 0], ["Sr", "4c", 0.203, 0.9611, 0.6091], ["Cr", "4c", 0.0941, 0.4628, 0.783], ["O", "4c", 0.0119, 0.7167, 0.2968], ["O", "4c", 0.0231, 0.2219, 0.3137], ["O", "4c", 0.175, 0.4166, 0.0295], ["O", "4c", 0.2311, 0.4645, 0.6963]], "relaxed_in": "HSEsol", "starting_structure": "a measured one from the Crystallography Open Database"}, "notes_on_the_results": {"notes": ["Our DFT code calculated the response to a field and the vibrations at Γ by perturbation theory in HSEsol, for the relaxed crystal, in its magnetic order. The force constants come from a coarser k-mesh than usual, on which soft polar vibrations come out too soft.", "This tool's values are printed only as calculated, and are too unsure to count as results. It has a soft vibration that may be polar, which may need a finer k-mesh than is used for a cell of this size.", "Electronic permittivity ε∞, with the ions held: 3.72 along b, and from 3.71 to 3.78 in the plane of a and c, with a mean of 3.74. Well below the gap and above the vibrations, the mean gives a refractive index of 1.933, and the birefringence is 0.017.", "Born charges in e, as means over directions, with their range over an element's sites: Sr +2.56 to +2.90, Cr +3.67, O −2.02 to −1.88.", "The static permittivity is too unsure to count as a result. A polar vibration, at 31i cm⁻¹, is too near zero to tell whether the crystal would distort, since for such a vibration a real frequency under 60 cm⁻¹ can't be told from an imaginary one. From the electrons and the real vibrations alone, the static permittivity would be 22.0 along b, and from 10.4 to 44.0 in the plane of a and c, with a mean of 25.5.", "Optical vibrations at Γ, without the longitudinal shift, run from 31i to 927 cm⁻¹, and number 36. The lowest one's kinetic energy is 100% O, and the highest one's 87% O and 12% Cr. With the field that a long polar wave brings, the highest frequency in any direction is 994 cm⁻¹, and that vibration's kinetic energy is 74% O and 26% Cr.", "By site, the lowest vibration's kinetic energy is 36% O2, 32% O4 and 31% O1."], "on_the_method": {"caveats": ["This tool's values are printed only as calculated, and are too unsure to count as results. It has a soft vibration that may be polar, which may need a finer k-mesh than is used for a cell of this size.", "The static permittivity is too unsure to count as a result. A polar vibration, at 31i cm⁻¹, is too near zero to tell whether the crystal would distort, since for such a vibration a real frequency under 60 cm⁻¹ can't be told from an imaginary one."]}}, "run_times": {"this_calculation": ["Our DFT code, HSEsol DFPT Γ-point phonons with their ground state (13 atoms, 3×3×3 k-mesh, spin-polarised): 57 min on 16 vCPUs (AMD EPYC).", "Our DFT code, HSEsol single point (13 atoms, 48 k-points, spin-polarised): 3.2 min on 16 vCPUs (Intel Xeon).", "Our DFT code, HSEsol DFPT permittivity and Born charges with their ground state (13 atoms, 48 k-points, spin-polarised): 8.9 min on 32 vCPUs (AMD EPYC).", "Together these used 21 vCPU-hours."]}}